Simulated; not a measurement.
{"formula": "Ti2NiPdCu2Ga2", "space_group": "P-4m2", "property": "electric field gradients and quadrupole couplings", "method": {"name": "r²SCAN", "program": "our DFT code", "known_error": "In our tests on 74 crystals, 83 quadrupole couplings of various elements lay typically 10% from the measured ones, and within 25% four times in five, though small ones can be far off."}, "notes": ["The gradients are for atoms at rest. Vzz is the tensor's principal value of largest size. A coupling is the size of eQVzz/h, for the isotope's tabulated quadrupole moment Q (Stone, IAEA, INDC(NDS)-0833, 2021). A site's number counts its element's sites in the structure's order.", "The gradient at Pd is what is left of large parts that cancel. In our repeats of gradients over 0.3 × 10²¹ V/m² that passed our other checks, our DFT code's and VASP's sizes differed by over a quarter at 3 of 36 sites of Pd and 12 of 55 of Pt.", "The gradient at Ni is less sure than the known error says. In our repeats of gradients over 0.3 × 10²¹ V/m² that passed our other checks, our DFT code's and VASP's sizes differed by over a quarter at 17 of 48 sites of Ni and 12 of 44 of Ir, against 4% of all others."], "caution": "Some of these results are doubtful; see the notes after them.", "values": {"sites": {"Ti": {"Vzz_1e21_V_per_m2": 0.49, "asymmetry": 0.71, "isotope": "49Ti", "quadrupole_coupling_size_MHz": 2.92, "highest_NQR_line_MHz": 0.593}, "Ni": {"Vzz_1e21_V_per_m2": 0.35, "asymmetry": 0.0, "isotope": "61Ni", "quadrupole_coupling_size_MHz": 1.37, "highest_NQR_line_MHz": 0.686}, "Pd": {"Vzz_1e21_V_per_m2": -0.37, "asymmetry": 0.0, "isotope": "105Pd", "quadrupole_coupling_size_MHz": 5.89, "highest_NQR_line_MHz": 1.77}, "Cu1": {"Vzz_1e21_V_per_m2": 0.75, "asymmetry": 0.0, "Vzz_axis": "along c", "isotope": "63Cu", "quadrupole_coupling_size_MHz": 4.01, "highest_NQR_line_MHz": 2.0}, "Cu2": {"Vzz_1e21_V_per_m2": 0.47, "asymmetry": 0.0, "Vzz_axis": "along c", "isotope": "63Cu", "quadrupole_coupling_size_MHz": 2.49, "highest_NQR_line_MHz": 1.25}, "Ga": {"Vzz_1e21_V_per_m2": 1.23, "asymmetry": 0.12, "isotope": "69Ga", "quadrupole_coupling_size_MHz": 5.08, "highest_NQR_line_MHz": 2.55}}}, "structure": {"cell": {"a": 4.187, "c": 6.149}, "sites": [["Ti", "2g", 0, 0.5, 0.2367], ["Ni", "1a", 0, 0, 0], ["Pd", "1c", 0.5, 0.5, 0.5], ["Cu", "1b", 0.5, 0.5, 0], ["Cu", "1d", 0, 0, 0.5], ["Ga", "2g", 0, 0.5, 0.7611]], "relaxed_in": "r²SCAN", "starting_structure": "a calculated one from the Open Quantum Materials Database"}, "ground_state": {"method": "r²SCAN", "program": "our DFT code", "energy_above_hull_meV_per_atom": 16, "magnetic_order": "none"}, "notes_on_the_results": {"notes": ["By Löwdin's projections, Cu1's d orbitals hold 9.68 electrons, and dxy + dx²−y² − (dxz + dyz)/2 − dz² is 0.00, with z along the axis of Vzz; Cu2's d orbitals hold 9.71 electrons, and dxy + dx²−y² − (dxz + dyz)/2 − dz² is +0.01, with z along the axis of Vzz. These counts move charge from anions to cations, so they compare only between sites with like neighbours, and to about 0.03 electron. A positive imbalance makes Vzz more positive, but uneven p orbitals, which aren't counted, often outweigh it.", "At Ti, Ni, Pd and Ga, a coarser mesh of k-points may change the gradient by up to a quarter, or by 0.04 × 10²¹ V/m² where it is small."]}, "run_times": {"this_property": ["Our DFT code, r²SCAN single point with electric field gradients (8 atoms, 3,528 k-points): 35 s on 16 vCPUs (AMD EPYC).", "Our DFT code, r²SCAN single point with electric field gradients (8 atoms, 1,694 k-points): 61 s on 4 vCPUs (AMD EPYC).", "Our DFT code, r²SCAN single point (8 atoms, 810 k-points): 48 s on 4 vCPUs (AMD EPYC).", "Together these used 17 vCPU-minutes."]}}